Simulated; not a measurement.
{"formula": "K3NpSi2O8", "space_group": "C2/m", "property": "relaxed structure and formation energy", "method": {"name": "r²SCAN", "program": "dft", "known_error": "On compounds of Pa to Cm in our tests, with or without rVV10, it missed over 50 measured formation enthalpies by 0.07 to 0.08 eV per atom and 147 volumes by 2.2% on average."}, "notes": ["A learned potential took the relaxation's first steps, and DFT finished it. No distortion of lower symmetry was looked for, except any that an order of spins or orbitals brings, so the crystal may be unstable against one.", "The values with spin–orbit coupling rest on a further run, with no atom moved and the spins started along c. All the others leave it out. With Pa to Cm we haven't tested the coupling's effect on the formation energy against measurement, and it can differ much between functionals and between programs.", "The hull is built from a list of measured and predicted phases of these elements, in the same method. Most of those were relaxed by a learned potential and then loosely by DFT, which in a few left the potential's cell as it was.", "In our tests the cohesive energies of Th to Cm missed by up to 1 eV per atom.", "A label such as K1 counts that element's sites, in the structure's order.", "The formation energy is relative to bcc K, α-Np, diamond Si and O₂ molecules.", "Our list of phases has no other structure of this formula, so none was compared.", "A partly filled 5f shell has several states in r²SCAN, and a calculation can end in one that is up to 0.1 eV per atom above the lowest, with another gap and another ranking of the magnetic orders. An order of the 5f electrons can distort a crystal far more here than it really does: in our tests it strained a cubic one by 3.5%.", "The moments on neptunium are the spins alone, without the orbital moment, which opposes the spin and is usually as large or larger. The real moments on neptunium, and their order, may be quite different, or they may vanish.", "Neptunium has no stable isotope, so this crystal is radioactive.", "With spin–orbit coupling a gap in r²SCAN is usually too narrow, so it needn't be nearer the real one than the gap without.", "r²SCAN can choose the wrong magnetic order, or give one to a crystal that really has none."], "caution": "Some of these results are doubtful; see the notes after them.", "values": {"formation_energy_eV_per_atom": -2.792, "energy_above_hull_meV_per_atom": 44, "cohesive_energy_eV_per_atom": 5.58, "band_gap_eV": 1.22, "gap_is_direct": true, "least_direct_gap_eV": 1.22, "density_g_per_cm3": 4.2, "volume_Å3_per_atom": 15.21, "magnetic_order": "ferromagnetic", "kind_of_order_is_decided_in_this_method": false, "net_moment_μB_per_formula_unit": 2.0, "formation_energy_with_spin_orbit_eV_per_atom": -2.804, "band_gap_with_spin_orbit_eV": 1.02, "dimensions_of_bonding": 3, "is_polar": false, "nearest_neighbours_Å": {"Si–O": 1.58, "Np–O": 2.08, "K–O": 2.59}, "neighbours": {"K1": "6 O (2 at 2.68 and 4 at 3.00 Å)", "K2": "8 O at 2.59 to 3.04 Å [2 more O at 3.40 Å]", "Np": "6 O (2 at 2.08 and 4 at 2.18 Å) [NpO₆ octahedron, angles 87 to 93°]", "Si": "4 O (1 at 1.58, 2 at 1.65 and 1 at 1.67 Å) [SiO₄ tetrahedron]", "O1": "1 Si at 1.67 Å, 1 Np at 2.08 Å and 1 K at 3.04 Å", "O2": "1 Si at 1.58 Å and 4 K (1 at 2.59, 1 at 2.68 and 2 at 3.02 Å)", "O3": "1 Si at 1.65 Å, 1 Np at 2.18 Å and 3 K (1 at 2.77, 1 at 2.95 and 1 at 3.00 Å)"}, "shortest_distances_of_other_pairs_Å": {"K–Si": 3.24, "K–K": 3.3, "Np–Si": 3.61, "K–Np": 3.75}, "lowest_mixture_of_other_formulas": [{"formula": "K2Si2O5", "space_group": "P2_1/c", "share_of_atoms": 0.643, "formation_energy_eV_per_atom": -2.738, "structure_is_by_analogy": true}, {"formula": "K2NpO4", "space_group": "I4/mmm", "share_of_atoms": 0.25, "formation_energy_eV_per_atom": -2.722, "structure_is_from": "the Materials Project"}, {"formula": "NpO2", "space_group": "Fm-3m", "share_of_atoms": 0.107, "formation_energy_eV_per_atom": -3.689, "structure_is_from": "the Materials Project"}], "energy_above_that_mixture_meV_per_atom": 44}, "structure": {"cell": {"a": 9.284, "b": 5.664, "c": 8.102, "beta": 90.55}, "sites": [["K", "2a", 0, 0, 0], ["K", "4i", 0.3084, 0, 0.2052], ["Np", "2c", 0, 0, 0.5], ["Si", "4i", 0.3437, 0, 0.7124], ["O", "4i", 0.2177, 0, 0.5647], ["O", "4i", 0.2712, 0, 0.8879], ["O", "8j", 0.0533, 0.2657, 0.3148]], "relaxed_in": "r²SCAN", "before_relaxation": {"source": "a calculated one from the Alexandria database", "space_group": "P-3m1", "cell": {"a": 5.698, "c": 8.164}, "sites": [["K", "1a", 0, 0, 0], ["K", "2d", "1/3", "2/3", 0.234], ["Np", "1b", 0, 0, 0.5], ["Si", "2d", "1/3", "2/3", 0.73], ["O", "2d", "1/3", "2/3", 0.9245], ["O", "6i", 0.176, 0.824, 0.6547]]}}, "notes_on_the_results": {"notes": ["The crystal's relaxation moved far from the starting structure.", "The crystal's relaxation began in space group P-3m1 with 14 atoms in the primitive cell, and didn't keep that symmetry.", "Through its 6 O, Np shares corners with 6 Si. Through its 4 O, Si shares corners with 3 Np. That count leaves out K.", "The K₂Si₂O₅ in the mixture lies 4 meV per atom below a measured form, which is in space group Cc (COD 2003026).", "The magnetic order is undecided, since the lowest states are too close to rank with confidence.", "The starting structure's symmetry leaves electrons in a partly filled degenerate level, so strains that split it were tried too, and led to this state.", "Spin–orbit coupling, which the search of orders leaves out, splits an f shell's levels by itself, so the real crystal may gain nothing by distorting.", "The band gap is direct, at the zone-boundary point k = (1, 0, −0.5). Both edges of the gap belong to the majority spin. The valence bands are as high at the zone-boundary point k = (1, 0, 0), to within 0.01 eV. r²SCAN puts the filled 5f levels of neptunium too high and the empty ones too low, so the real gap may be much wider than r²SCAN's, as it was by 1.5 to 2 eV in our tests of three dioxides. Here k is in the reciprocal axes of the conventional cell."]}, "run_times": {"relaxation_and_ground_state": ["The learned potential PET-OMat, first guess at the structure, which DFT may not use (14 atoms): 7 s on 4 vCPUs (Intel Xeon).", "r²SCAN single point, 4 runs (14 atoms): from 11 s (144 k-points, light settings) to 37 s (144 k-points, spin-polarised, light settings) on 4 vCPUs (Intel Xeon), summing to 1.8 min.", "r²SCAN single point, 29 runs (spin-polarised): from 15 s (28 atoms, 72 k-points, light settings) to 1.7 min (28 atoms, 64 k-points, light settings) on 16 vCPUs, summing to 17 min.", "r²SCAN relaxation, 4 runs (spin-polarised): from 54 s (14 atoms, 525 k-points, 2 steps) to 12 min (14 atoms, 75 k-points, 27 steps) on 16 vCPUs (Intel Xeon), summing to 26 min.", "r²SCAN single point with band energies, 2 runs (14 atoms, 180 k-points, spin-polarised): 19 s (bands at 24 k-points) and 38 s (bands at 104 k-points) on 16 vCPUs.", "r²SCAN single point with band energies (14 atoms, 36 k-points, bands at 17 k-points, spin-polarised): 44 s on 4 vCPUs (Intel Xeon).", "r²SCAN+SOC single point with band energies, 2 runs (14 atoms, 36 k-points): 62 s (bands at 17 k-points) and 2.8 min (with a search for the band edges over many further k-points) on 16 vCPUs (Intel Xeon).", "Together these used 13 vCPU-hours."]}}